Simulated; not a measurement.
{"formula": "K2Ni2TeO6", "space_group": "C2/m", "property": "relaxed structure and formation energy", "method": {"name": "r²SCAN+U (U = 2.4 eV on Ni)", "program": "dft", "known_error": "On oxides and halides with a U in our tests, it missed measured formation enthalpies by 0.03 eV per atom and volumes by 1% on average. Its competing phases and elements may have used any of our builds. Put on one zero, their energies agreed within 0.13 meV per atom in nine of ten, but about one magnetic run in fifty ended in another state."}, "notes": ["A learned potential took the relaxation's first steps, and DFT finished it. No distortion of lower symmetry was looked for, except any that an order of spins or orbitals brings, so the crystal may be unstable against one.", "The values with spin–orbit coupling rest on a further run, with no atom moved and the spins started along c. All the others leave it out.", "The hull is built from a list of measured and predicted phases of these elements, in the same method. Most of those were relaxed by a learned potential and then loosely by DFT, which in a few left the potential's cell as it was.", "The energies of the metals with a U, and of O₂, F₂ and Cl₂, each have a shift that is fitted to measured formation enthalpies.", "A label such as O1 counts that element's sites, in the structure's order.", "The formation energy is relative to bcc K, Ni's fitted energy, trigonal Te and O₂'s fitted energy.", "Our list of phases has no other structure of this formula, so none was compared.", "Its gap is called direct or indirect in the zone of the magnetic cell, which is twice as large as the crystal's primitive cell and folds its bands.", "In our tests on oxides of divalent Mn or Ni, the gap in r²SCAN with a U was mostly too narrow, by up to 1.8 eV.", "r²SCAN+U can choose the wrong magnetic order, or give one to a crystal that really has none."], "values": {"formation_energy_eV_per_atom": -1.53, "energy_above_hull_meV_per_atom": 0, "band_gap_eV": 3.15, "gap_is_direct": false, "least_direct_gap_eV": 3.16, "density_g_per_cm3": 4.67, "volume_Å3_per_atom": 13.56, "magnetic_order": "antiferromagnetic", "kind_of_order_is_decided_in_this_method": true, "net_moment_μB_per_formula_unit": 0.0, "formation_energy_with_spin_orbit_eV_per_atom": -1.523, "band_gap_with_spin_orbit_eV": 3.15, "dimensions_of_bonding": 3, "is_polar": false, "nearest_neighbours_Å": {"Te–O": 1.95, "Ni–O": 2.1, "K–O": 2.66}, "neighbours": {"K": "6 O (2 at 2.66, 2 at 2.67 and 2 at 2.74 Å)", "Ni": "6 O (4 at 2.10 and 2 at 2.12 Å) [NiO₆ octahedron, angles 78 to 98°]", "Te": "6 O at 1.95 Å [TeO₆ octahedron, angles 86 to 94°]", "O1": "1 Te at 1.95 Å, 2 Ni at 2.10 Å and 2 K at 2.66 Å", "O2": "1 Te at 1.95 Å, 2 Ni at 2.10 and 2.12 Å and 2 K at 2.67 and 2.74 Å"}, "shortest_distances_of_other_pairs_Å": {"K–K": 2.98, "Ni–Ni": 3.03, "K–Ni": 3.48}, "lowest_mixture_of_other_formulas": [{"formula": "K2TeO4", "space_group": "C2/c", "share_of_atoms": 0.636, "formation_energy_eV_per_atom": -1.643, "structure_is_from": "our own calculations"}, {"formula": "NiO", "space_group": "Fm-3m", "share_of_atoms": 0.364, "formation_energy_eV_per_atom": -1.234, "structure_is_from": "the Materials Project"}], "energy_above_that_mixture_meV_per_atom": -36}, "structure": {"cell": {"a": 5.302, "b": 9.132, "c": 6.496, "beta": 108.48}, "sites": [["K", "4g", 0, 0.1754, 0], ["Ni", "4h", 0, 0.334, 0.5], ["Te", "2c", 0, 0, 0.5], ["O", "4i", 0.2445, 0, 0.3308], ["O", "8j", 0.2193, 0.156, 0.6712]], "relaxed_in": "r²SCAN+U (U = 2.4 eV on Ni)", "before_relaxation": {"source": "a calculated one from the Alexandria database", "space_group": "C2/m", "cell": {"a": 5.369, "b": 9.223, "c": 6.558, "beta": 108.42}, "sites": [["K", "4g", 0, 0.1752, 0], ["Ni", "4h", 0, 0.3341, 0.5], ["Te", "2c", 0, 0, 0.5], ["O", "4i", 0.245, 0, 0.3304], ["O", "8j", 0.2192, 0.1565, 0.6716]]}}, "notes_on_the_results": {"notes": ["Through its 6 O, Ni shares edges with 3 Ni and 3 Te. Through its 6 O, Te shares edges with 6 Ni. That count leaves out K.", "The relaxed crystal is itself among the listed phases, one from Alexandria.", "Occupations of the d shells' natural orbitals, out of 1 for each spin, with U = 2.4 eV on Ni: Ni, majority 1.00 × 5 and minority 1.00 × 2, 0.99, 0.15 × 2."]}, "run_times": {"relaxation_and_ground_state": ["The learned potential PET-OMat, first guess at the structure, which DFT may not use (11 atoms): 11 s on 4 vCPUs (Intel Xeon).", "r²SCAN+U single point, 10 runs (11 atoms): from 9 s (63 k-points, light settings) to 23 s (294 k-points, spin-polarised) on 4 vCPUs, summing to 2.6 min.", "r²SCAN+U single point, 11 runs (22 atoms, spin-polarised): from 5 s (42 k-points, light settings) to 14 s (147 k-points) on 16 vCPUs, summing to 91 s.", "r²SCAN+U relaxation (11 atoms, 63 k-points, spin-polarised, 5 steps): 21 s on 4 vCPUs (Intel Xeon 6975P-C).", "r²SCAN+U single point with band energies, 2 runs (22 atoms, 147 k-points, spin-polarised): 10 s (bands at 10 k-points) and 29 s (bands at 79 k-points) on 16 vCPUs.", "r²SCAN+U single point with band energies (22 atoms, 24 k-points, bands at 12 k-points, spin-polarised): 21 s on 4 vCPUs (AMD EPYC).", "r²SCAN+U+SOC single point with band energies (22 atoms, 24 k-points, bands at 12 k-points): 4 s on one H100 GPU.", "Together these used 48 vCPU-minutes and 4 s of an H100."]}}